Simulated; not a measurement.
{"what": "The passage of one Y atom through monolayer 1H-MoSe₂ with a vacancy of one Mo and all its six Se neighbours.", "series": ["Metals through monolayer 1H-MoSe₂ with a vacancy of one Mo and all its six Se neighbours (the metal changes)", "Y through openings in monolayer 1H-MoSe₂ (the opening changes)"], "method": "Plane-wave PAW DFT in our DFT code, with a smooth cutoff about 450 eV, Gaussian smearing of 0.01 eV, a dipole correction and a search for lower electronic states at each minimum and top. Structures, and every value that names no other method, are from r²SCAN+rVV10 on Γ alone, at its own lattice constant. The values of HSE06+rVV10, rev-vdW-DF2, RPBE are single points at those structures, and not their own minima or saddles. HSE06's rVV10 has our DFT code's own fitted damping. RPBE has no dispersion. Each value under energies includes the change that r²SCAN+rVV10 gave on a Γ-centred 3×3 k-mesh. The periodic cell is neutral, with one guest, and the sheet free-standing, with no substrate, metal film or field. Energies are static, with no zero-point or thermal terms, and with collinear spin and no spin–orbit coupling.", "search": "The learned potential PET-MAD-S 1.6 proposed the structures: it dropped the atom on up to ten spots of each face (or of one, where they're alike) and put it at 16 random places in the sheet, all within 3.9 Å of the defect's middle. The minima and tops given here were then relaxed in r²SCAN+rVV10, with every atom free and the cell fixed, the tops by a climbing elastic band. The atom was also dropped into the widest channel in r²SCAN+rVV10 itself. The path is the lowest over all those hops, which may be joined through copies by symmetry. Hops that looked far lower than the highest weren't climbed. No path was tried on which the atom stays behind in place of one of the sheet's, so a lower route may exist.", "lab_check": "The barriers are unchecked, as we found no measured one for a metal's passage through a known opening. Against related measurements, mostly on supported sheets or bulk crystals, r²SCAN+rVV10 missed two of our marks. Taking a top under the free atom's energy plus 0.3 eV as passable, it gave 4 of 5 reported outcomes (3 of them inferred with DFT's help), but not the only one that was blocked, Au at bilayer silica. For K on graphene it gave a binding 46% (0.46 eV) stronger, and a height just over 7% lower, than those on graphite, against marks of 25% and 7%. It met our marks on 6 bond lengths in graphene's holes (1.2% off on average; 4 are EXAFS fits of N-doped carbon powders) and on adatoms' sites and magnetism (5 of 6 right, but not Co's site).", "known_errors": "The search can miss a lower path or minimum. A second one, with other random starts and twice the effort, moved 5 of 58 random cases' barriers by over 0.1 eV: one down by 0.4 eV (53%), and four up by 8 to 14%. Another learned potential led DFT to a barrier over 0.1 eV lower in 2 of 27 (by 4 to 5%), and to such a deeper minimum in 1 of 28 (by 7% of its binding). Cells about twice as large moved 10 barriers by 0.05 eV on average (1.5% of their mean, but 45% of the smallest), and their binding energies by up to 7%, though the cases that depend most on the k-mesh weren't among them. In 4 cases VASP, on the same structures, differed by up to 0.02 eV in the barrier (at most 8%) and up to 0.13 eV in the binding energy (29% of that one).", "definitions": "A minimum counts if the guest has pulled none of the sheet's atoms from its place and lies within 4.7 Å of the defect's axis, or else only where no other was found. A landing is the lowest such one that an atom dropped from that side relaxed into, which can lie within the sheet, or at which the proposed paths stopped at over 2.2 Å from the middle on that side, if the way from there has the same top. A barrier is the path's top over that landing, so it leaves out the energy to get away again afterwards. The binding energy is the free atom's and the empty sheet's, less that of the deepest minimum that counts, which needn't lie on the path. A height is over the sheet's middle plane, as that lies about the atom. The solid metal is hcp Y.", "empty_sheet": {"cell": "Mo26Se48", "unstrained_lattice_constant_A": 3.304, "faces_are_alike": true, "widest_straight_channel_radius_to_the_nuclei_A": 3.23, "cell_moment_muB": {"r²SCAN+rVV10": 4.0, "HSE06+rVV10": 4.0, "rev-vdW-DF2": 0.01, "RPBE": 4.0}, "highest_filled_and_lowest_empty_level_from_the_upper_vacuum_eV": {"r²SCAN+rVV10": [-5.34, -5.01], "HSE06+rVV10": [-5.64, -4.82]}, "about": "This is the lowest form that was found from starts near the plain cut. One whose atoms have hopped to other sites could be lower.", "largest_move_as_the_opening_relaxed_A": 0.41}, "free_atom_moment_muB": {"r²SCAN+rVV10": 1.0, "HSE06+rVV10": 1.0, "rev-vdW-DF2": 1.0, "RPBE": 1.0}, "outcome": "A negative barrier means that those single points put the top's structure under the landing's, so that they show no barrier at that structure. In r²SCAN+rVV10 the opening holds the atom 5.8 eV more tightly than the perfect sheet does, so getting away costs more than passing.", "energies": {"barrier_from_above_eV": {"r²SCAN+rVV10": 0.02, "HSE06+rVV10": -0.05, "rev-vdW-DF2": -0.02, "RPBE": -0.01}, "binding_energy_eV": {"r²SCAN+rVV10": 7.92, "HSE06+rVV10": 7.88, "rev-vdW-DF2": 7.85, "RPBE": 7.3}, "top_over_the_free_atom_eV": {"r²SCAN+rVV10": -7.75, "HSE06+rVV10": -7.71, "rev-vdW-DF2": -7.52, "RPBE": -6.95}, "top_over_the_deepest_minimum_eV": {"r²SCAN+rVV10": 0.16, "HSE06+rVV10": 0.17, "rev-vdW-DF2": 0.34, "RPBE": 0.35}, "deepest_minimum_over_the_solid_metal_eV": {"r²SCAN+rVV10": -3.58}, "top_over_the_solid_metal_eV": {"r²SCAN+rVV10": -3.42}, "deepest_minimum_over_an_adatom_on_the_perfect_sheet_eV": {"r²SCAN+rVV10": -5.76, "HSE06+rVV10": -5.8, "rev-vdW-DF2": -5.81, "RPBE": -5.9}, "top_over_an_adatom_on_the_perfect_sheet_eV": {"r²SCAN+rVV10": -5.6, "HSE06+rVV10": -5.63, "rev-vdW-DF2": -5.47, "RPBE": -5.56}}, "agreement": {"barrier_from_above": "The 4 functionals span 0.07 eV, and differ in sign.", "binding_energy": "The 4 functionals span 0.62 eV (8% of r²SCAN+rVV10's value), and agree on the sign.", "top_over_the_free_atom": "The 4 functionals span 0.80 eV (10% of r²SCAN+rVV10's value), and agree on the sign."}, "landing_from_above": {"height_A": 1.01, "nearest_neighbours_A": {"Se": [2.92, 2.95, 3.02], "Mo": [3.35, 3.35, 3.38, 3.38, 3.4, 3.41]}, "guest_hirshfeld_moment_muB": 0.12, "guest_bader_charge_e": 1.79, "largest_move_of_a_sheet_atom_A": 0.58, "cell_moment_muB": {"r²SCAN+rVV10": 3.0, "HSE06+rVV10": 3.0, "rev-vdW-DF2": 3.0, "RPBE": 3.0}, "highest_filled_and_lowest_empty_level_from_the_upper_vacuum_eV": {"r²SCAN+rVV10": [-5.45, -5.12], "HSE06+rVV10": [-5.67, -5.14]}}, "deepest_minimum": {"height_A": 0.0, "nearest_neighbours_A": {"Mo": [3.29, 3.29, 3.3, 3.3, 3.31, 3.31]}, "guest_hirshfeld_moment_muB": 0.01, "guest_bader_charge_e": 1.8, "largest_move_of_a_sheet_atom_A": 0.5, "cell_moment_muB": {"r²SCAN+rVV10": 1.0, "HSE06+rVV10": 1.0, "rev-vdW-DF2": 1.0, "RPBE": 1.0}, "highest_filled_and_lowest_empty_level_from_the_upper_vacuum_eV": {"r²SCAN+rVV10": [-5.58, -5.34], "HSE06+rVV10": [-5.88, -5.22]}}, "top_of_the_path": {"height_A": -0.62, "nearest_neighbours_A": {"Se": [2.99, 2.99], "Mo": [3.23, 3.23, 3.31, 3.31, 3.42, 3.42]}, "guest_hirshfeld_moment_muB": 0.15, "guest_bader_charge_e": 1.77, "largest_move_of_a_sheet_atom_A": 0.55, "cell_moment_muB": {"r²SCAN+rVV10": 3.0, "HSE06+rVV10": 3.0, "rev-vdW-DF2": 3.0, "RPBE": 3.0}, "highest_filled_and_lowest_empty_level_from_the_upper_vacuum_eV": {"r²SCAN+rVV10": [-5.61, -5.27], "HSE06+rVV10": [-5.86, -5.3]}, "energy_of_bending_the_sheet_alone_eV": 0.85}, "path": {"about": "From above to below, in r²SCAN+rVV10, without the finer mesh. Energies count from the landing from above, and the images' include the smearing's entropy.", "steps": [{"minimum_eV": 0.0, "height_A": 1.01, "nearest_neighbours_A": {"Se": [2.92, 2.95, 3.02], "Mo": [3.35, 3.35, 3.38, 3.38, 3.4, 3.41]}}, {"hop": "climbed", "top_eV": 0.02, "images_height_A": [1.01, 0.62, 0.07, -0.62, -1.01], "images_eV": [0.0, 0.02, -0.02, 0.02, 0.0], "images_cell_moment_muB": [3.0, 3.0, 3.0, 3.0, 3.0]}, {"minimum_eV": 0.0, "height_A": -1.01, "nearest_neighbours_A": {"Se": [2.92, 2.95, 3.02], "Mo": [3.35, 3.35, 3.38, 3.38, 3.4, 3.41]}}], "crosses_this_far_from_the_axis_A": 0.3}, "structures": {"about": "Cartesian positions in Å, from r²SCAN+rVV10, of the guest and of 24 of the sheet's atoms about its way.", "cell": [[14.866, 8.583, 0.0], [-14.866, 8.583, 0.0], [0.0, 0.0, 17.0]], "empty": ["Mo 3.23 -0.29 0.00", "Se 4.89 -0.98 1.68", "Se 4.89 -0.98 -1.68", "Se -2.96 1.71 1.56", "Se -2.96 1.71 -1.56", "Mo -1.33 2.95 0.00", "Se -1.60 4.72 1.68", "Se -1.60 4.72 -1.68", "Mo 1.36 2.97 0.00", "Se 2.98 1.72 1.58", "Se 2.98 1.72 -1.58", "Se 1.60 4.74 1.69", "Se 1.60 4.74 -1.69", "Mo -1.89 -2.66 0.00", "Se 0.00 -3.44 1.58", "Se 0.00 -3.44 -1.58", "Mo 1.86 -2.65 0.00", "Se 3.29 -3.75 1.69", "Se 3.29 -3.75 -1.68", "Se -3.30 -3.76 1.69", "Se -3.30 -3.76 -1.69", "Se -4.89 -0.98 1.68", "Se -4.89 -0.98 -1.68", "Mo -3.22 -0.32 0.00"], "landing_from_above": ["Y 0.01 0.07 1.01", "Mo 3.19 -0.45 -0.02", "Se 4.90 -1.03 1.68", "Se 4.91 -1.04 -1.72", "Se -2.51 1.46 1.66", "Se -2.84 1.65 -1.58", "Mo -1.21 3.02 -0.01", "Se -1.57 4.77 1.69", "Se -1.57 4.79 -1.71", "Mo 1.20 3.03 -0.01", "Se 2.51 1.45 1.65", "Se 2.81 1.62 -1.56", "Se 1.56 4.78 1.70", "Se 1.56 4.79 -1.72", "Mo -1.90 -2.54 -0.04", "Se 0.00 -2.87 1.69", "Se 0.00 -3.36 -1.60", "Mo 1.92 -2.55 -0.03", "Se 3.30 -3.73 1.65", "Se 3.34 -3.75 -1.71", "Se -3.30 -3.73 1.64", "Se -3.34 -3.74 -1.71", "Se -4.88 -1.01 1.65", "Se -4.91 -1.03 -1.72", "Mo -3.16 -0.43 -0.04"], "deepest_minimum": ["Y 0.02 0.00 0.00", "Mo 3.26 -0.53 0.00", "Se 4.95 -1.07 1.72", "Se 4.95 -1.07 -1.72", "Se -2.54 1.47 1.58", "Se -2.54 1.47 -1.58", "Mo -1.16 3.09 0.00", "Se -1.55 4.83 1.72", "Se -1.55 4.82 -1.72", "Mo 1.18 3.09 0.00", "Se 2.54 1.47 1.58", "Se 2.54 1.47 -1.58", "Se 1.55 4.83 1.72", "Se 1.55 4.83 -1.72", "Mo -2.09 -2.56 0.00", "Se 0.00 -2.94 1.58", "Se 0.00 -2.94 -1.58", "Mo 2.08 -2.56 0.00", "Se 3.40 -3.75 1.72", "Se 3.40 -3.75 -1.72", "Se -3.41 -3.76 1.72", "Se -3.41 -3.76 -1.72", "Se -4.96 -1.07 1.72", "Se -4.96 -1.07 -1.72", "Mo -3.26 -0.53 0.00"], "top_of_the_path": ["Y 0.00 0.16 -0.62", "Mo 3.19 -0.47 0.02", "Se 4.91 -1.04 1.72", "Se 4.89 -1.04 -1.68", "Se -2.72 1.60 1.56", "Se -2.49 1.47 -1.64", "Mo -1.20 3.10 0.00", "Se -1.56 4.83 1.72", "Se -1.56 4.83 -1.72", "Mo 1.20 3.10 0.00", "Se 2.71 1.59 1.55", "Se 2.49 1.47 -1.64", "Se 1.56 4.83 1.72", "Se 1.56 4.82 -1.72", "Mo -1.92 -2.59 0.05", "Se 0.00 -3.34 1.64", "Se 0.00 -3.08 -1.62", "Mo 1.92 -2.59 0.05", "Se 3.36 -3.76 1.72", "Se 3.32 -3.74 -1.65", "Se -3.36 -3.76 1.72", "Se -3.32 -3.74 -1.65", "Se -4.91 -1.04 1.72", "Se -4.89 -1.03 -1.68", "Mo -3.18 -0.47 0.02"]}, "run_times": ["relaxation with r²SCAN+rVV10 in our DFT code (3 atoms): 7 s on 8 vCPUs (AMD EPYC).", "starting structures, relaxed by the learned potential PET-MAD-S 1.6 (74 atoms): 54 s on 4 vCPUs (AMD EPYC).", "r²SCAN+rVV10 relaxations in our DFT code, with searches for lower electronic states, 22 runs (74 to 75 atoms): 1,106 to 2,643 s each on 16 vCPUs (AMD EPYC, AMD EPYC 9755).", "a search for resting places and paths, by the learned potential PET-MAD-S 1.6 (75 atoms): 126 s on 8 vCPUs (AMD EPYC).", "r²SCAN+rVV10 climbing elastic band in our DFT code, with a search for lower electronic states at its top, 2 runs (75 atoms): 2,885 to 5,529 s each on 16 vCPUs (Intel Xeon).", "single points in our DFT code, with searches for lower electronic states, by r²SCAN+rVV10, rev-vdW-DF2, RPBE, 5 runs (1 to 75 atoms): 77 to 5,208 s each on 16 vCPUs (AMD EPYC, AMD EPYC 9755, Intel Xeon).", "HSE06+rVV10 single point in our DFT code, started from r²SCAN+rVV10's, with searches for lower electronic states, 4 runs (74 to 75 atoms): 131 to 257 s each on one H100.", "single points in our DFT code, with searches for lower electronic states, by r²SCAN+rVV10 (74 atoms): 1,004 s on 16 vCPUs (AMD EPYC 9755).", "HSE06+rVV10 single point in our DFT code, started from r²SCAN+rVV10's, with searches for lower electronic states (1 atoms): 18 s on one H200.", "r²SCAN+rVV10 relaxation of the solid metal in our DFT code (2 atoms): 39 s on 8 vCPUs (AMD EPYC)."]}